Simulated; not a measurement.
{"formula": "Eu2(C2O4)(HPO3)2·4H2O", "space_group": "P-1", "property": "a calculation that gave no result", "of": {"calculation": "Bader's analysis"}, "method": {"name": "Bader's analysis, for the crystal as relaxed in r²SCAN", "program": "dft"}, "notes": ["The remaining notes are on the crystal's structure and ground state.", "r²SCAN puts Eu's filled 4f levels too high, which narrows the gap of a compound of divalent Eu or closes it, and its volume can be 5% too small. It also binds trivalent Eu too weakly, by about 0.6 eV for each Eu atom beyond its usual error, in our test against measurement.", "Beside the open 4f shell of trivalent Ce, Eu or Yb, the gap in r²SCAN usually opens at the 4f levels, and was 4 to 8 times too narrow in our tests on five oxides.", "r²SCAN can choose the wrong magnetic order, or give one to a crystal that really has none."], "caution": "The crystal's structure or ground state is in some doubt; see the notes after the results.", "structure": {"cell": {"a": 6.562, "b": 6.962, "c": 7.596, "alpha": 110.26, "beta": 94.99, "gamma": 90.3}, "sites": [["Eu", "2i", 0.129, 0.2217, 0.4356], ["H", "2i", 0.1775, 0.5174, 0.8258], ["H", "2i", 0.2855, 0.3292, 0.8654], ["H", "2i", 0.3849, 0.7084, 0.2947], ["H", "2i", 0.5552, 0.1604, 0.9413], ["H", "2i", 0.5356, 0.7606, 0.8668], ["C", "2i", 0.0712, 0.9127, -0.0005], ["P", "2i", 0.328, 0.742, 0.4755], ["O", "2i", 0.0686, 0.7642, 0.8472], ["O", "2i", 0.1791, 0.932, 0.149], ["O", "2i", 0.1787, 0.5673, 0.4641], ["O", "2i", 0.1999, 0.936, 0.5339], ["O", "2i", 0.2053, 0.3722, 0.7708], ["O", "2i", 0.4349, 0.2215, 1.0008], ["O", "2i", 0.4775, 0.2385, 0.3951]], "relaxed_in": "r²SCAN", "starting_structure": "a measured one from the Crystallography Open Database"}, "ground_state": {"method": "r²SCAN", "program": "dft", "energy_above_hull_meV_per_atom": 108, "magnetic_order": "ferromagnetic", "kind_of_order_is_decided_in_this_method": false}, "notes_on_the_results": {"notes": ["The DFT code has no result, since this run didn't finish.", "The remaining notes are on the crystal's structure and ground state.", "Its Eu has a moment of about 6 μB, which marks it as trivalent, or nearly so. The real trivalent ion has no moment in its ground state, since its orbital moment, which is left out here, cancels its spin. r²SCAN also puts its one empty majority-spin 4f level at or just above the Fermi level, which closes any real gap or makes it far too narrow.", "The magnetic order is undecided, since the lowest states are too close to rank with confidence.", "The gap depends on the order: in r²SCAN and on the same k-points, another state, with opposed spins and no net moment, has a gap that is 0.07 eV wider."]}, "run_times": {"this_calculation": ["r²SCAN single point with Bader charges, stopped by an error, 3 runs (30 atoms, 144 k-points, spin-polarised): 4.5 to 5.1 min each on 16 vCPUs (AMD EPYC), summing to 14 min."]}}